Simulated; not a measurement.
{"formula": "GaF2", "space_group": "C2/c", "property": "band gap under pressure", "method": {"name": "r²SCAN, from cells of slightly less and more volume with the shape and atoms relaxed, at 0 K", "program": "dft", "known_error": "In our tests of r²SCAN on nine mostly stiff crystals without moments, the gap's dE/d ln V was on average 1.0 eV from the measured one and its dE/dP 7 meV per GPa, though a soft crystal's error per GPa can be many times that."}, "notes": ["The remaining notes are on the crystal's structure and ground state.", "The gap of a halide in r²SCAN is typically 25 to 35% too narrow, by our tests."], "values": {"gap_slope_with_pressure_meV_per_GPa": -116, "gap_slope_with_log_volume_eV": 4.66, "least_direct_gap_slope_with_log_volume_eV": 4.66, "hydrostatic_bulk_modulus_GPa": 40.1}, "structure": {"cell": {"a": 12.691, "b": 4.897, "c": 5.381, "beta": 106.69}, "sites": [["Ga", "4c", 0.25, 0.25, 0], ["Ga", "4e", 0, 0.2469, 0.25], ["F", "8f", 0.1085, 0.1079, 0.9306], ["F", "8f", 0.2063, 0.4526, 0.681]], "relaxed_in": "r²SCAN", "starting_structure": "a calculated one from the Alexandria database"}, "ground_state": {"method": "r²SCAN", "program": "dft", "energy_above_hull_meV_per_atom": 96, "band_gap_eV": 3.04, "magnetic_order": "none"}, "notes_on_the_results": {"notes": ["With 2% less and more volume (steps of 0.02 in ln V), and the shape and atoms relaxed, the pressure changes by +0.84 and −0.76 GPa, which is a bulk modulus of 40.1 GPa. Each 1% of volume changes a by 0.37%, b by 0.36% and c by 0.27%, and the angles too.", "The r²SCAN gap changes by −95 meV when squeezed and by +92 meV when stretched, so dE/d ln V is 4.66 eV and dE/dP is −116.3 meV per GPa.", "The gap stays direct, so the least direct gap has nearly the same slope."]}, "run_times": {"this_property": ["r²SCAN relaxation in a fixed cell, 7 runs (12 atoms, 240 k-points): from 8 s (1 step) to 16 s (5 steps) on 16 vCPUs (AMD EPYC), summing to 84 s.", "r²SCAN single point with band energies, 3 runs (12 atoms, 60 k-points, bands at 64 k-points): 10 to 12 s each on 4 vCPUs (AMD EPYC), summing to 33 s.", "Together these used 25 vCPU-minutes."]}}